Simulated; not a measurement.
{"formula": "Ca2Pt2In3Ga", "space_group": "Cm", "property": "optical response and colour of a metal", "method": {"name": "r²SCAN", "program": "dft", "known_error": "In our tests on 21 metals, its reflectance near 633 nm missed the measured one by 4 percentage points in the median, but by 19 to 28 in copper, TiN and AuAl₂, and in an earlier test by 38 in VN."}, "notes": ["The spectrum is that of independent particles, without local fields or spin–orbit coupling. The free electrons' damping isn't calculated, but taken as 0.1 eV. The transitions between bands are smeared by 0.1 eV, and their lifetimes, which would smooth peaks and dips, are left out.", "A reflectance is a flat surface's at normal incidence, and the colour is that of its mirror reflection in daylight. They and ε are means over polarisations. The film is free-standing and has that mean ε, and the sunlight is AM1.5G. The sphere is far smaller than the wavelength, and a value for a range is a mean over photon energy. The dip is the lowest clear local minimum from 390 to 750 nm, and its place is only rough.", "The lowest plasmon is taken as the first energy at which ε₁ rises through zero with an ε₂ under 2, or under 5 if that zero is sharp. The strongest peak of energy loss can lie far higher. Over 8 eV ε₁ often grazes zero, so the plasmon can be many eV wide, and another zero could have counted. Its energy hasn't been tested against measurement."], "values": {"unscreened_plasma_energy_of_free_electrons_eV": 4.77, "least_unscreened_plasma_energy_over_polarisations_eV": 3.93, "polarisation_of_plasmon_and_onset": "in the direction in which the crystal conducts best", "lowest_plasmon_eV": 12.47, "interband_onset_eV": null, "reflectance_percent": {"450 nm": 52, "550 nm": 50, "633 nm": 55, "650 nm": 56}, "permittivity_at_633_nm": {"ε1": -2.7, "ε2": 16}, "dip_in_reflectance": {"wavelength_nm": 520, "reflectance_percent": 48}, "interband_ε2": {"0.5 eV": 43, "0.75 eV": 23, "1 eV": 26, "1.25 eV": 22, "1.5 eV": 20, "2 eV": 15, "3 eV": 13, "5 eV": 5.0}, "plasmonic_quality_−ε1/ε2_at_633_nm": 0.17, "colour_CIELAB": {"L*": 76, "a*": 5, "b*": -1, "C*": 5}, "sunlight_absorbed_by_an_opaque_piece_percent": 41, "daylight_through_a_10_nm_film_percent": 29, "width_of_hyperbolic_range_eV": 0.0, "absorption_of_a_small_sphere_in_water_um2_per_um3": {"400 to 700 nm": 18, "700 to 1350 nm": 6.1}, "mean_interband_ε2_from_800_to_2500_nm": 25}, "structure": {"cell": {"a": 10.43, "b": 4.381, "c": 7.62, "beta": 90.83}, "sites": [["Ca", "2a", 0, 0, 0], ["Ca", "2a", 0.1386, 0, 0.5227], ["Pt", "2a", 0.2782, 0, 0.9879], ["Pt", "2a", 0.8486, 0, 0.5134], ["In", "2a", 0.4207, 0, 0.3027], ["In", "2a", 0.4337, 0, 0.7025], ["In", "2a", 0.71, 0, 0.1993], ["Ga", "2a", 0.7223, 0, 0.8091]], "relaxed_in": "r²SCAN", "starting_structure": "a calculated one from the Open Quantum Materials Database"}, "ground_state": {"method": "r²SCAN", "program": "dft", "energy_above_hull_meV_per_atom": 10, "magnetic_order": "none"}, "notes_on_the_results": {"notes": ["The free electrons' plasma energy is 4.77 eV (5.2 nearly perpendicular to the ab plane, 5.1 along b and 3.9 at 3° from a). The plasmon is given for light polarised in the direction in which the crystal conducts best. With the transitions between bands, the lowest plasmon lies at 12.47 eV, where that polarisation's ε₁ rises through zero and ε₂, with the free electrons' part, is 0.78.", "For light polarised in the direction in which the crystal conducts best, the ε₂ of the transitions between bands is already over 1 at 0.3 eV, the lowest energy that is looked at, so no onset is given. A clear window, in which it stays under 1 just above the plasmon, is looked for only where the plasmon lies under 5 eV.", "At 633 nm, by axis, ε is −5.8 + 13i along b, −5.1 + 15i nearly perpendicular to the ab plane and 2.8 + 20i at 4° from a. Depending on the polarisation, the reflectance runs from 52 to 57%, a contrast of 6 points by the unrounded values.", "The absorption of a small sphere of it in water has no strong, clear peak between 0.5 and 5 eV, but rises to 90 μm² per μm³ by 5 eV. The sphere's plasmon needs ε₁ near −3.5 and a small ε₂.", "From 1.30 eV to 2.26 eV, ε₁ is negative for one polarisation and positive for another, and that is the widest of several such stretches. But to count as hyperbolic it has to be larger in size than ε₂ in both, and no such range is 0.05 eV wide. Within that stretch it comes nearest at 1.64 eV, where ε is −7.9 + 16i nearly perpendicular to the ab plane and 4.4 + 19i at 4° from a."]}, "run_times": {"this_property": ["r²SCAN single point with independent-particle optics (8 atoms, 360 k-points, 70 empty bands, k·p interpolation between the k-points): 24 min on 16 vCPUs (AMD EPYC)."]}}